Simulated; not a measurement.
{"step": "AlBrI3* → AlI3* + Br*", "face": "Al₃Ta(110)", "about": "Part of a network of reactions for the thermal atomic layer deposition of Al3Ta on itself. The slab was cut from the crystal at rev-vdW-DF2's lattice (a = 3.846, c = 8.550 Å), and is 8.1 Å thick, with its lowest 57% of atoms held and Al outermost. In rev-vdW-DF2 it had the lowest surface energy of 23 endings of 9 low-index faces that aren't polar, each in its smallest cell, at chemical potentials midway between those of the film's equilibria with its two neighbouring solids. In rev-vdW-DF2's tests of this slab with Cl, CO and an adatom, a finer k-mesh than the energies' moved an energy of adsorption by up to 0.01 eV (0.7%), a wider cell (where the site was the same) by 0.01 eV (0.6%), and more held layers by 0.04 eV (2.3%), where the percentages are of those energies' mean size.", "method": "Plane-wave PAW DFT in our DFT code. rev-vdW-DF2 made the structures and vibrations, from starts that learned potentials proposed, and r²SCAN+rVV10, optB88-vdW and RPBE are single points on those structures. optB88-vdW is close kin to rev-vdW-DF2, so their agreement shows little, and RPBE has no dispersion, so it binds large fragments too weakly. A star marks what is adsorbed. Each fragment is alone in its cell on a clean face, where a film that grows is crowded and rough. Energies are electronic, with no zero-point energy unless they say so. The slab is Al66Ta18, with its lowest 48 atoms held, in a cell of 1.40 nm² by 27.5 Å, with a dipole correction. Its k-mesh is 2×2 shifted for structures and 3×3 for energies, which are extrapolated from a Gaussian smearing of 0.2 eV. Each energy had a search for lower electronic states. rev-vdW-DF2's also tested for a magnet, and the other methods have spin only where it found one. Wavenumbers are with the slab held still, so by the reduced mass the stretch of a bond to one of its atoms is too low, by up to about half where that atom is much the lighter. Reactants and products are each at their lowest found, and apart, from runs that aren't among those timed here. For a metal complex that any cycle doses, a whole silane, H2, O2, O3 and N2O, that is only among the forms in which it lands from the gas. Atoms count as bonded within 1.22 times the sum of their covalent radii plus 0.1 Å, and hollows of different stacking aren't told apart.", "search": "The learned potential PET-MAD began 36 scans and 80 guesses with the bonds half made, and refined the lowest, which it also tried at 24 other places. Another learned potential climbed from 32 copies of the lowest tops. DFT tried 2 of the lowest paths, and a lower one may exist. Moves between sites and conformers are taken to be faster than the step. One calculator jumped between all these structures, which is the likely cause of any warning on its trajectory's energy.", "known_errors": ["Against 15 barriers of small molecules on Ru, Rh, Ir and NiAl, derived from measurements (three are those of functionals that match molecular beams, one of them RPBE), the mean absolute error was 0.41 eV (46% of the mean size) in rev-vdW-DF2, 0.50 (55%) in r²SCAN+rVV10, 0.35 (39%) in optB88-vdW and 0.16 (18%) in RPBE. On average rev-vdW-DF2 put the 7 from the gas 0.56 eV (77%) too low, the 5 splittings on the surface 0.29 eV (31%) too low and the 3 recombinations 0.28 eV (22%) too high. In rev-vdW-DF2, 29 differences between them of over 0.2 eV (0.87 on average) were 58% off, and 86% had the right sign. So rev-vdW-DF2 missed our pass mark (0.2 eV and 25%, with differences under 50% off and 85% right in sign). RPBE met it. Trends between faces are barely tested. No measured case had a halogen, a precursor or a large ligand, or was on Mo or a silicide.", "In all 26 whole reactions that were checked against tabulated enthalpies (of metal halides, carbonyls and RuO₄), all four methods put the way from the gaseous precursor to the film too far uphill, by a mean 1.6 to 1.9 eV a molecule (47% to 57% of the mean size). Their spread doesn't show this error, and how it's shared among the steps is unknown.", "A random 162 steps were searched again on PET-MAD alone, about three times as hard and from another seed. In rev-vdW-DF2 its top was over 0.1 eV lower (about 14% of a typical barrier) in 24, and that much higher in 11. Only 10 of the lower ones were converged saddles that lead to the products, and those were at most 0.5 eV lower.", "As a test of the program alone, VASP made r²SCAN+rVV10 single points on the same structures for 1099 steps of smaller fragments without spin. Its barriers differed from our DFT code's by a mean 0.004 eV (0.6% of their mean size), and by at most 0.03."], "outcome": "The top is a saddle that was converged on DFT's forces, with a negative curvature along its mode. DFT relaxations from its two sides gave the structures before and after it. Those could stop at 0.05 eV/Å, so either may be a shelf and no true minimum. The Al–Br distance is already 3.18 Å in the minimum before this saddle, as such a bond is stretched in the reactant too.", "top_above_the_reactants_eV": {"rev-vdW-DF2": 0.06, "r²SCAN+rVV10": 0.06, "optB88-vdW": 0.04, "RPBE": 0.03, "range": "0.03 eV, of values near zero (0.02 eV without RPBE)"}, "reaction_energy_eV": {"rev-vdW-DF2": -0.62, "r²SCAN+rVV10": -0.72, "optB88-vdW": -0.62, "RPBE": -0.85, "range": "0.23 eV, 33% of their mean size (0.10 eV without RPBE)", "signs": "agree"}, "rates": {"about": "By transition-state theory, at kT/h over the highest in free energy of the top and the two sides, with no tunnelling, diffusion or count of equivalent paths. Where two fragments meet, a constant is per site, and is to be multiplied by both coverages. The adsorbate's atoms vibrate harmonically on a rigid slab, with imaginary modes and those under 50 cm⁻¹ raised to that, which understates the entropy of what is loosely bound.", "°C": [200, 300, 400], "forward": {"rev-vdW-DF2_zero_point_change_to_the_top_eV": 0.0, "rev-vdW-DF2_prefactor_over_the_top_at_300_°C_per_s": "1.4e+12", "log10_rate_constant_per_s": {"rev-vdW-DF2": [11.6, 11.7, 11.8], "r²SCAN+rVV10": [11.6, 11.7, 11.7], "optB88-vdW": [11.8, 11.8, 11.9], "RPBE": [11.8, 11.9, 11.9], "range": [0.2, 0.2, 0.2], "range_without_RPBE": [0.2, 0.1, 0.2]}}, "backward": {"rev-vdW-DF2_zero_point_change_to_the_top_eV": 0.0, "rev-vdW-DF2_prefactor_over_the_top_at_300_°C_per_s": "9.5e+11", "log10_rate_constant_per_s": {"rev-vdW-DF2": [4.7, 6.0, 6.9], "r²SCAN+rVV10": [3.7, 5.1, 6.2], "optB88-vdW": [5.0, 6.2, 7.1], "RPBE": [2.6, 4.3, 5.4], "range": [2.4, 1.9, 1.7], "range_without_RPBE": [1.3, 1.1, 0.9]}}}, "in_rev-vdW-DF2": {"apart": {"AlBrI3*": "Al to 4 Al and 1 Ta; Br to 2 Al; I to 2 Al", "AlI3*": "Al to 4 Al and 1 Ta; I to 2 Al; I to 1 Al (×2)", "Br*": "Br to 2 Al"}, "along_the_path": {"before": {"eV_against_the_top_on_the_structures_mesh": -0.06, "parting_Al1–Br2_Å": 3.18, "bonded": "Al to 4 Al and 1 Ta; Br to 2 Al; I to 2 Al"}, "top": {"eV_against_the_top_on_the_structures_mesh": 0.0, "parting_Al1–Br2_Å": 3.52, "bonded": "Al to 4 Al and 1 Ta; Br to 1 Al; I to 1 Al (×2)"}, "after": {"eV_against_the_top_on_the_structures_mesh": -0.5, "parting_Al1–Br2_Å": 3.85, "bonded": "Al to 4 Al and 1 Ta; Br to 2 Al; I to 1 Al (×2); I to 2 Al"}}, "at_the_top": {"bonds_to_the_slab_Å": {"Al1–Ta(s)": [2.73], "Al1–Al(s)": [2.94, 2.98, 3.05, 3.05], "Br2–Al(s)": [2.44], "I3–Al(s)": [3.09], "I4–Al(s)": [2.74]}, "own_bonds_Å": {"Al1–I3": 2.67, "Al1–I4": 2.99, "Al1–I5": 2.62}, "bader_charge_e": -1.62, "bader_charges_e": {"Al1": 1.16, "Br2": -0.76, "I3": -0.67, "I4": -0.68, "I5": -0.67}, "work_function_eV": {"clean": 4.01, "with_it": 4.79}, "d_band_centre_of_the_bonded_atoms_when_clean_eV": 0.47, "largest_move_of_a_slab_atom_Å": 0.21, "wavenumbers_cm-1": "13i 20 22 41 50 61 68 69 83 98 99 147 175 274 295", "structure_Å": "Al1 0.00 0.00 1.56; Br2 0.61 3.39 2.24; I3 -2.12 0.98 2.85; I4 -0.57 -2.74 2.59; I5 2.20 0.01 2.98; Ta(s) -0.05 0.09 -1.16; Al(s) 1.35 -2.10 0.00; Al(s) -1.47 2.24 0.11; Al(s) -1.47 -2.13 0.08; Al(s) 1.36 2.34 0.17"}}, "doubts": ["Some of these results are doubtful; see the notes after them."], "notes_on_the_results": {"doubts": ["AlBrI3* is 0.43 eV higher in rev-vdW-DF2 in the lowest pose found with no bond past the usual limit."]}, "run_times": ["a search for a fragment's poses with the learned potential PET-MAD (89 atoms): 549 s on 16 vCPUs (Intel Xeon).", "a search for a step's saddles with the learned potential PET-MAD (89 atoms): 3,549 s on 16 vCPUs (AMD EPYC).", "rev-vdW-DF2 search for a saddle and its ends in our DFT code, with the learned potential PET-MAD choosing the steps, 3 runs (89 atoms): 324 to 2,781 s each on 16 vCPUs (AMD EPYC, Intel Xeon).", "rev-vdW-DF2 relaxation of a slab in our DFT code (84 atoms): 35 s on 16 vCPUs (AMD EPYC).", "rev-vdW-DF2 single point on a slab in our DFT code, with a search for lower electronic states, 3 runs (84 to 89 atoms): 17 to 933 s each on 16 vCPUs (AMD EPYC, Intel Xeon).", "r²SCAN+rVV10 single point on a slab in our DFT code, with a search for lower electronic states, 2 runs (84 to 89 atoms): 101 to 422 s each on 16 vCPUs (AMD EPYC, Intel Xeon).", "optB88-vdW single point on a slab in our DFT code, with a search for lower electronic states, 2 runs (84 to 89 atoms): 38 to 66 s each on 16 vCPUs (AMD EPYC).", "RPBE single point on a slab in our DFT code, with a search for lower electronic states, 2 runs (84 to 89 atoms): 43 to 52 s each on 16 vCPUs (AMD EPYC).", "searches for saddles and their ends with a learned potential, and not DFT (89 atoms): 35 s on one shared H100.", "rev-vdW-DF2 force constants of an adsorbate by finite differences in our DFT code (89 atoms): 689 s on 16 vCPUs (Intel Xeon)."]}